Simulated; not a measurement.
{"property": "core-level binding energies and their shifts (XPS)", "surface": "hydroxylated wurtzite ZnO(0001), with 5.6 bridging OH per nm²", "species": "What this step leaves on the surface.", "step": "Co-reactant's ligand exchange, on hydroxylated wurtzite ZnO(0001), with 5.6 bridging OH per nm²: first ZnMe₂ binds at O–H and loses Me as CH₄; and in this step H₂O replaces the grafted group's Me with OH, releasing CH₄", "equation": "O–ZnMe* + H₂O → O–Zn(OH)* + CH₄", "notation": "A star marks what is bound to the surface. The atoms before a grafted atom count the surface's hydrogens that its ligands have taken, and it may be bonded to more. Me is methyl.", "molecules": ["ZnMe₂, dimethylzinc", "H₂O, water", "CH₄, methane"], "structure_from": "r²SCAN+rVV10 in our DFT code relaxed it, after a search with a learned potential. Nothing here shows that the step occurs, and the product may have lower forms.", "series": ["Core levels after a step on several surfaces: first ZnMe₂ binds at X–H and loses Me as CH₄; and in this step H₂O replaces the grafted group's Me with OH, releasing CH₄, changing the surface", "Core levels after a step on hydroxylated wurtzite ZnO(0001), with 5.6 bridging OH per nm²: first ZnL₂ binds at O–H and loses L as HL; and in this step H₂O replaces the grafted group's L with OH, releasing HL, changing the ligand L"], "slab": "The slab was cut from the bulk crystal, with 4 bilayers, of which the lowest 2 are held. It has one OH for every two top Zn, at places that were sought with the learned potential PET-MAD and ranked in r²SCAN+rVV10. Its back has H on half of the O, which fills its bands. Here its cell has 55 O, 49 Zn and 12 H in all, on 1.08 nm², which makes 0.92 of the added species per nm². The slab is undoped, so the field of the crystal's spontaneous polarisation isn't screened by carriers.", "definition": "A binding energy is the energy that takes one electron out of that atom's core shell, with the other electrons relaxed and the nuclei held, as in the main line of an X-ray photoelectron spectrum (XPS). It counts from the clean face's vacuum level, with the substrate's own lines held where they are on the clean face, as spectra are aligned in practice. A measured spectrum counts from the sample's Fermi level, and so lies several eV lower, so it's the distances between the lines here, the substrate's included, that compare with one. A shift is this line less the other, so that a positive one is a higher binding energy. Its initial-state part is the change in the depth of the shell's Kohn–Sham level without a hole, and its final-state part is the rest, which is negative where the hole is better screened. Satellites, multiplets and vibrations are left out.", "method": "Plane-wave PAW DFT in VASP 6.6.1, in r²SCAN, HSE06 and PBEsol, all on that one structure, with a cutoff of 450 eV, real-space projectors, Gaussian smearing of 0.05 eV, the Γ point, and the Coulomb kernel cut off across the vacuum. The PAW files are O, Zn and H. Each energy is the difference of two self-consistent total energies, with and without the hole (ΔSCF). The hole is spherical and has no spin, and the rest of the core is frozen. The runs have no spin. The electron leaves the slab. Our own classical correction turns the thin slab, with a hole in every cell, into a thick solid with one hole. It treats the hole as a charge in a layered dielectric (after Komsa and Pasquarello, Phys. Rev. Lett. 110, 095505, 2013), whose permittivity is the slab's own answer to a field in r²SCAN. With a hole the bands' fillings are held, with few or no empty bands, so VASP's warnings of too few bands and of their order are expected. The energy is minimised until a step gains under 3 meV, or for at most 16 steps (twice, if those still gain over 30), in PBEsol from the ground state's orbitals, and then in each other functional from the last one's. That aims at the state which grows out of the ground state, though where the hole pulls an empty level down, electrons can drift into it. Charges are Bader's, from critic2, and count the hole's own. They're only a rough guide to a shift, since a hole makes its atom's basin swell, and the border between two atoms of one element moves easily. So a species' gain of Bader electrons overstates what the hole draws from the slab, most of all where its atom is bonded to the surface. A bond here is a distance within about 0.4 Å of the sum of two covalent radii.", "scale": "The calculation gives only differences, so each functional is made to match one measured line of each element, which no shift depends on: Zn 2p3/2 at 1021.8 eV from the Fermi level in zinc (as given by the X-Ray Data Booklet), with HSE06 made to match r²SCAN on ZnMe2 gas instead; O 1s at 539.9 eV in H2O gas (as given by Ozaki et al., 2016). ", "known_errors": "Our lab check was on OH, water and small molecules on oxides, half of them on TiO₂. r²SCAN missed 14 measured shifts between two lines of one element in one sample by 0.30 eV on average, or 11% of their mean size (HSE06 by 0.31 eV and PBEsol by 0.29 eV), and by 1.1 at most, and had the right sign in 14 of the 14 of 0.2 eV or more. It missed 4 distances between lines of unlike elements by 0.34 eV on average, or 0.16% (HSE06 by 0.26 eV and PBEsol by 0.53 eV), and by 0.5 at most. That met our own marks. It had no case like this one, with such a species on this sort of substrate, so these values' errors may be larger. The scale of Zn is set in a metallic crystal, and carries over to other materials less well. On such scales r²SCAN's binding energies of gases were off from measurements by -0.1 to +0.1 eV for Sn, -1.2 to -0.3 eV for Ti, -1.1 to -0.3 eV for Cr, +0.3 to +0.4 eV for Fe and +0.2 to +0.9 eV for Co (at most 0.3%), and no other element was tested. A distance between such a line and another element's has that error too, and shifts between like compounds should be surer. On the molecules by which we chose the PAW files, r²SCAN's shifts differed on average from those of all-electron PySCF, whose whole core relaxes, by 0.14 eV for Zn (6%; 3 molecules; 0.29 eV in the final-state part alone) and 0.03 eV for O (2%; 8 molecules; 0.05 eV in the final-state part alone). In tests on a few insulators and semiconductors, a line moved by 0.03 eV on average and 0.16 at most with the holes twice as far apart, at the same coverage (21 holes, in PBEsol); by 0.03 eV on average and 0.10 at most with a thicker slab (9 holes, in PBEsol); by 0.01 eV on average and 0.08 at most with a finer k-mesh (15 holes, in PBEsol); by 0.03 eV on average and 0.13 at most with a cutoff of 600 eV and exact projectors (9 holes, in r²SCAN). Between our thin slabs of one compound, the distance of the substrate's own lines from each other varies by up to about 0.4 eV (0.7 in SrTiO₃). No shift of a surface species from a free molecule was checked against measurements, and such a one also has the error of the face's vacuum level. The lines are for this coverage, and include the field of the species in the other cells. In three PBEsol tests outside metals, a quarter of the coverage moved a line by 0.14 to 0.37 eV, or 14 to 27% of the species' change to the vacuum level. A line also depends on its structure: bonds 0.02 Å shorter moved one molecule's Hf 4f by 0.22 eV.", "substrate": {"about": "Its own lines are of a hole on one atom near the clean slab's middle, which is only 5 Å under its outermost atoms, moved by their initial-state shifts to the mean of that element's atoms there.", "doubt": "This polar slab has a field of its own, which tilted the inner levels by about 0.14 eV a bilayer in a PBEsol test of one ending. That lowers the top's lines against the substrate's own by roughly 0.2 eV, which isn't taken out, and can be most of a shift.", "binding_energy_eV": {"Zn 2p3/2": {"r²SCAN": 1024.07, "HSE06": 1024.06, "PBEsol": 1024.09}, "O 1s": {"r²SCAN": 533.28, "HSE06": 533.11, "PBEsol": 533.52}}, "standard_deviation_of_those_atoms'_levels_in_r²SCAN_eV": {"Zn": 0.13, "O": 0.07}, "electronic_permittivity_in_the_slab's_middle_in_r²SCAN": 4.7, "change_of_the_vacuum_level_from_the_clean_face's_in_r²SCAN_eV": 0.85}, "lines": [{"line": "Zn 2p3/2", "atom": "Zn1", "which_is": "Zn in HOZn, bonded to O, and to 2 O of the surface", "atoms_like_it_with_itself": 1, "bond_lengths_ang": {"O": [1.94], "surface O": [1.85, 1.92]}, "height_over_the_clean_face's_outermost_heavy_atom_ang": 0.7, "binding_energy_eV": {"r²SCAN": 1025.14, "HSE06": 1025.28, "PBEsol": 1025.05}, "shifts": [{"from": "the substrate's own line", "eV": {"r²SCAN": 1.07, "HSE06": 1.22, "PBEsol": 0.96}, "initial-state_part_in_r²SCAN_eV": 0.99, "final-state_part_in_r²SCAN_eV": 0.08}, {"from": "free ZnMe2's Zn bonded to 2 C", "eV": {"r²SCAN": -3.55, "HSE06": -3.41, "PBEsol": -3.61}, "initial-state_part_in_r²SCAN_eV": -2.37, "final-state_part_in_r²SCAN_eV": -1.18}], "in_r²SCAN": {"bader_charge_without_and_with_the_hole_e": [1.2, 1.76], "species'_gain_of_bader_electrons_with_the_hole": 0.38, "correction_for_the_hole's_images_already_included_eV": 2.96}}, {"line": "O 1s", "atom": "O2", "which_is": "O in HOZn, bonded to H and Zn, and to Zn of the surface", "atoms_like_it_with_itself": 1, "bond_lengths_ang": {"H": [0.96], "Zn": [1.94], "surface Zn": [2.03]}, "height_over_the_clean_face's_outermost_heavy_atom_ang": 0.6, "binding_energy_eV": {"r²SCAN": 534.71, "HSE06": 534.69, "PBEsol": 534.72}, "shifts": [{"from": "the substrate's own line", "eV": {"r²SCAN": 1.43, "HSE06": 1.57, "PBEsol": 1.2}, "initial-state_part_in_r²SCAN_eV": 0.34, "final-state_part_in_r²SCAN_eV": 1.09}, {"from": "free H2O's O bonded to 2 H", "eV": {"r²SCAN": -5.19, "HSE06": -5.21, "PBEsol": -5.18}, "initial-state_part_in_r²SCAN_eV": -1.73, "final-state_part_in_r²SCAN_eV": -3.46}], "in_r²SCAN": {"bader_charge_without_and_with_the_hole_e": [-1.27, -0.86], "species'_gain_of_bader_electrons_with_the_hole": 0.32, "correction_for_the_hole's_images_already_included_eV": 2.97}}, {"line": "O 1s", "atom": "O3", "which_is": "surface O bonded to H and Zn, and to Zn of the species", "atoms_like_it_with_itself": 1, "bond_lengths_ang": {"H": [0.97], "Zn": [2.02], "species Zn": [1.92]}, "hydrogen_bonds": ["donated to O, 2.13 Å from the H"], "height_over_the_clean_face's_outermost_heavy_atom_ang": 0.7, "binding_energy_eV": {"r²SCAN": 534.58, "HSE06": 534.54, "PBEsol": 534.63}, "shifts": [{"from": "the substrate's own line", "eV": {"r²SCAN": 1.3, "HSE06": 1.42, "PBEsol": 1.11}, "initial-state_part_in_r²SCAN_eV": 0.21, "final-state_part_in_r²SCAN_eV": 1.09}], "in_r²SCAN": {"bader_charge_without_and_with_the_hole_e": [-1.32, -0.84], "correction_for_the_hole's_images_already_included_eV": 3.01}}, {"line": "Zn 2p3/2", "atom": "Zn4", "which_is": "surface Zn bonded to 3 O, and to O of the species", "atoms_like_it_with_itself": 1, "bond_lengths_ang": {"O": [1.93, 1.94, 1.96], "species O": [2.03]}, "height_over_the_clean_face's_outermost_heavy_atom_ang": -1.5, "binding_energy_eV": {"r²SCAN": 1024.12, "HSE06": 1024.15, "PBEsol": 1024.1}, "shifts": [{"from": "the substrate's own line", "eV": {"r²SCAN": 0.05, "HSE06": 0.09, "PBEsol": 0.01}, "initial-state_part_in_r²SCAN_eV": -0.03, "final-state_part_in_r²SCAN_eV": 0.08}], "in_r²SCAN": {"bader_charge_without_and_with_the_hole_e": [1.26, 1.86], "correction_for_the_hole's_images_already_included_eV": 2.78}}, {"line": "O 1s", "atom": "O5", "which_is": "surface O bonded to 2 Zn, and to Zn of the species", "atoms_like_it_with_itself": 1, "bond_lengths_ang": {"Zn": [2.03, 2.05], "species Zn": [1.85]}, "height_over_the_clean_face's_outermost_heavy_atom_ang": 0.2, "binding_energy_eV": {"r²SCAN": 532.55, "HSE06": 532.46, "PBEsol": 532.8}, "shifts": [{"from": "the substrate's own line", "eV": {"r²SCAN": -0.73, "HSE06": -0.65, "PBEsol": -0.72}, "initial-state_part_in_r²SCAN_eV": -0.63, "final-state_part_in_r²SCAN_eV": -0.1}], "in_r²SCAN": {"bader_charge_without_and_with_the_hole_e": [-1.21, -0.77], "correction_for_the_hole's_images_already_included_eV": 2.9}}, {"line": "Zn 2p3/2", "atom": "Zn6", "which_is": "surface Zn bonded to 4 O", "atoms_like_it_with_itself": 2, "bond_lengths_ang": {"O": [1.98, 2.01, 2.01, 2.03]}, "height_over_the_clean_face's_outermost_heavy_atom_ang": -1.3, "binding_energy_eV": {"r²SCAN": 1024.4, "HSE06": 1024.45, "PBEsol": 1024.36}, "shifts": [{"from": "the substrate's own line", "eV": {"r²SCAN": 0.33, "HSE06": 0.39, "PBEsol": 0.27}, "initial-state_part_in_r²SCAN_eV": 0.31, "final-state_part_in_r²SCAN_eV": 0.02}], "in_r²SCAN": {"bader_charge_without_and_with_the_hole_e": [1.25, 1.81], "range_of_the_like_atoms'_initial-state_shifts_from_this_one_eV": [0.0, 0.08], "correction_for_the_hole's_images_already_included_eV": 2.78}}], "agreement_of_the_functionals": {"shifts_whose_sign_they_agree_on": 7, "shifts_whose_sign_they_disagree_on": 0, "other_shifts_within_0.1_eV_of_zero_in_one_or_more": 1, "their_mean_span": "0.18 eV, or 11% of the shifts' mean size"}, "clean_face's_top_atoms'_binding_energies_in_r²SCAN_eV": ["O bonded to H and 3 Zn, 0.0 Å deep: 534.63", "Zn bonded to 5 O, 1.1 Å deep: 1024.53", "Zn bonded to 4 O, 1.4 Å deep: 1024.38", "O bonded to 4 Zn, 1.7 Å deep: 533.29", "O bonded to 4 Zn, 2.1 Å deep: 533.06"], "structure": {"about": "In Å, with z along the outward normal. The atoms with lines are numbered, and the rest of the species and the slab's nearest atoms follow.", "cell_ang": [[11.174, 0.0, 0.0], [-5.587, 9.677, 0.0], [0.0, 0.0, 22.0]], "atoms": ["Zn1 0.00 0.00 0.00", "O2 -1.71 -0.91 -0.18", "O3 1.11 -1.56 -0.06", "Zn4 -1.52 -0.85 -2.21", "O5 0.20 1.75 -0.55", "Zn6 1.32 1.05 -2.09", "H -2.51 -0.43 0.06", "H 0.60 -2.33 0.25", "O -3.40 -0.69 -2.64", "O -0.38 -2.34 -2.71", "O -0.50 0.69 -2.87", "O 2.38 2.65 -2.53", "O 2.39 -0.59 -2.53", "Zn 1.44 -2.26 -1.92", "Zn -1.21 2.30 -1.94", "O 0.14 -4.25 -0.56", "O -5.32 -0.79 -0.74", "Zn -3.27 -0.70 -4.60", "Zn -4.36 0.93 -1.93", "H -5.52 -0.90 0.19", "Zn 2.37 2.56 -4.55", "Zn -0.42 -2.33 -4.67", "O -1.43 -0.77 -5.32", "O 1.46 0.93 -5.21", "Zn 1.34 4.27 -2.02", "Zn -1.22 -3.97 -2.03", "Zn 2.37 -0.69 -4.53", "O -0.46 3.95 -2.75", "Zn -4.36 -2.31 -1.89", "Zn -0.47 0.86 -4.77", "Zn 4.30 2.51 -2.14"]}, "run_times": ["the ground state of a slab in VASP, in PBEsol and then r²SCAN and then HSE06, with its answer to a field (116 atoms): 2,544 s on 16 vCPUs (AMD EPYC).", "a core hole of a slab in VASP, in PBEsol and then r²SCAN and then HSE06, 6 runs (116 atoms): 1,174 to 2,331 s each on 16 vCPUs (AMD EPYC)."]}